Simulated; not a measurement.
{"formula": "Y2Mo4O15", "space_group": "P2_1/c", "property": "point defect", "of": {"defect": "Mo on Y's site"}, "method": {"name": "r²SCAN supercell at one k-point, searched from several starting structures in PBEsol, corrected for its size, and set against HSE06's band edges", "program": "VASP 6.6.1, with our DFT code for the band edges and the permittivity, and pydefect 0.10.1 for the correction"}, "notes": ["Charges from +3 to −1 were calculated, in a supercell of 84 atoms whose images lie 11.0 Å apart. There, at one mean-value k-point, away from Γ, VASP relaxed 21 defect structures with PBEsol, and then, with r²SCAN, the best at each charge that the defect held. A relaxation stops, often at its first step in the second functional, once it is predicted to gain under 4 meV more in the first or 8 meV in the second, and that gain is counted. One that runs out of steps may have up to 50 meV left. The size correction (after Kumagai and Oba) uses a static permittivity of 8.0 to 9.1 by axis.", "Where Mo has a partly filled d or f shell, its levels are less sure, since r²SCAN misplaces such a shell.", "The remaining notes are on the crystal's structure and ground state.", "In a wide-gap oxide of Ti, V, Nb, Ta, Mo or W, the gap in r²SCAN is typically 0 to 15% below the measured edge of absorption, by our tests."], "caution": "Some of these results are doubtful; see the notes after them.", "structure": {"cell": {"a": 6.818, "b": 9.605, "c": 10.587, "beta": 105.27}, "sites": [["Y", "4e", 0.2892, 0.0231, 0.7246], ["Mo", "4e", 0.1196, 0.0962, 0.1551], ["Mo", "4e", 0.4195, 0.7435, 0.9893], ["O", "2a", 0, 0, 0], ["O", "4e", 0.0523, 0.0292, 0.2914], ["O", "4e", 0.1108, 0.2227, 0.6461], ["O", "4e", 0.2557, 0.6352, 0.3843], ["O", "4e", 0.2814, 0.6529, 0.0821], ["O", "4e", 0.3767, 0.0567, 0.1812], ["O", "4e", 0.3802, 0.168, 0.9006], ["O", "4e", 0.4791, 0.1266, 0.6039]], "relaxed_in": "r²SCAN", "starting_structure": "a measured one from the Crystallography Open Database"}, "values": {"host_band_gap_eV": 4.8, "stable_charges": [3, 2, 1, 0, -1], "further_charges_may_be_stable": true, "transition_levels": [{"charges": "+3/+2", "above_valence_band_eV": 1.7, "below_conduction_band_eV": 3.1}, {"charges": "+2/+1", "above_valence_band_eV": 2.31, "below_conduction_band_eV": 2.49}, {"charges": "+1/0", "above_valence_band_eV": 3.49, "below_conduction_band_eV": 1.31}, {"charges": "0/-1", "above_valence_band_eV": null, "below_conduction_band_eV": null}], "formation_energy_with_fermi_level_at_valence_band_top_eV": {"+3": -5.34, "+2": -3.64, "+1": -1.34, "0": 2.15, "-1": null}, "formation_energy_with_fermi_level_in_mid_gap_eV": 1.06, "growth_for_these_energies": {"favours_the_defect": "most", "chemical_potentials_from_elements_at_0_K_eV": {"Mo": -3.33, "Y": -8.19}, "in_equilibrium_with": ["solid Y₂Mo₃O₁₂ (structure by analogy)", "solid Mo₄O₁₁ from OQMD"]}, "opposite_growth": {"chemical_potentials_from_elements_at_0_K_eV": {"Mo": -5.04, "Y": -9.04}, "in_equilibrium_with": ["O₂ gas at 1000 K and 1 bar", "solid Y₂Mo₃O₁₂ (structure by analogy)"], "adds_to_formation_energy_eV": 0.85}, "unpaired_electrons": {"+3": 0, "+2": 1, "+1": 2, "0": 3, "-1": 2}, "capture_of_a_carrier": {"charge_before": 2, "captures": "electron", "zero_phonon_line_eV": 2.49, "relaxation_energy_eV": 0.67, "mean_phonon_energy_meV": 90, "huang_rhys_factor": 7.4, "classical_barrier_to_nonradiative_capture_eV": 1.25, "emission_peak_if_radiative_eV": 1.83, "emission_width_at_300_K_eV": 0.59}}, "ground_state": {"method": "r²SCAN", "program": "our DFT code", "energy_above_hull_meV_per_atom": 0, "magnetic_order": "none"}, "notes_on_the_results": {"notes": ["Aligned by the mean electrostatic potential, HSE06's valence-band top lies 0.69 eV below r²SCAN's, and its conduction-band bottom 0.35 eV above r²SCAN's, whose gap is 3.76 eV with the supercell's settings. Unless it is said below, a deep level stays put while those edges move, so its depth changes by that edge's shift.", "It isn't clear whether one of its orbitals shifts with a band edge from r²SCAN to HSE06, which leaves its acceptor level (between 4.36 and 4.71 eV above the valence-band top) unsettled.", "At a charge of +3, it has 7 O at 1.89 to 2.17 Å, where Y had 7 O at 2.26 to 2.36 Å. At a charge of +2, with one unpaired electron and 79% of the atoms' spin on one Mo, it has 7 O at 1.95 to 2.14 Å, where Y had 7 O at 2.26 to 2.36 Å. At a charge of +1, with two unpaired electrons and 81% of the atoms' spin on one Mo, it has 7 O at 2.03 to 2.14 Å, where Y had 7 O at 2.26 to 2.36 Å. At a charge of 0, with three unpaired electrons and 75% of the atoms' spin on one Mo, it has 6 O at 1.98 to 2.37 Å, where Y had 7 O at 2.26 to 2.36 Å (of which 1 O is now 2.60 Å away), and lies 0.4 Å off the site. At a charge of −1, with two unpaired electrons and 65% of the atoms' spin on one Mo, it has 6 O at 1.93 to 2.50 Å, where Y had 7 O at 2.26 to 2.36 Å (of which 1 O is now 2.58 Å away), and lies 0.4 Å off the site.", "At a charge of +2 the defect can capture an electron from the conduction-band bottom, which frees 2.49 eV. The atoms then move, by 1.7 amu^½ Å in mass-weighted distance, and give 0.67 eV to phonons, so the emission peaks at 1.83 eV. Of that relaxation, 0.28 eV is the correction for the cell's size, mostly for the ions' polarisation beyond it. The motion and its forces are only those within the cell. By the forces that set off that motion, the phonons' mean energy is 90 meV, and so the Huang–Rhys factor is 7.4. That makes the band 0.58 eV wide at half its height in the cold, and 0.59 eV at 300 K. The two states' parabolas cross 1.3 eV up, which is the classical barrier to capture without light. Any error in HSE06's gap passes into these energies. Stiff modes rule the phonons' mean energy, so the Huang–Rhys factor is a lower bound. This isn't the light of a transition within Mo's own d or f shells, which wasn't calculated. The electron is taken from its band's edge, though by this method it first traps itself in this crystal, by 0.68 eV, which would lower the zero-phonon line by as much. In our tests in GaN, this method's emission peaks were 0.15 to 0.9 eV too low.", "These numbers aren't settled, and are only for information. With the Fermi level at the valence-band top, the formation energy came out at 6.52 eV at a charge of −1. Counted from the valence-band top, the runs put the level (0/−1) at 4.37 eV.", "O₂ is taken as no richer than at 1000 K and 1 bar, and all else is at 0 K. With the Fermi level less than 1.82 eV above the valence-band top its energy is below zero, so it would form until it had pushed the Fermi level back.", "The size correction reaches 1.7 eV, so the energy at a charge of +3 is less sure. Each charge's spin was chosen at a k-point that splits degenerate levels, and in PBEsol unless another came close there, so a higher one may be the true one. Only the nearest neighbours are listed, so longer bonds may be left out. In such a compound of Mo, HSE06's gap may be too wide as well as too narrow, and the levels' depths err with it. The edges' error also passes into the formation energies of charged states, and of those with a shallow or localised carrier."], "on_the_method": {"known_error": "This sort of defect wasn't checked systematically, but donors' levels deeper than 0.1 eV were 0.4 eV from measured ones on average, and anion vacancies' 0.6 eV; formation energies were 0.5 eV off for Schottky and Frenkel pairs, nearly all in halides, and a like calculation of neutral oxygen vacancies was 0.8 eV off."}}, "run_times": {"this_property": ["Our DFT code, r²SCAN single point (42 atoms, 20 k-points): 65 s on 4 vCPUs (Intel Xeon Platinum 8259CL).", "Our DFT code, HSE06 single point with band energies (42 atoms, 12 k-points, bands at 2 k-points): 2.4 min on 32 vCPUs (AMD EPYC).", "Our DFT code, r²SCAN single point with band energies (42 atoms, 36 k-points, bands at 4 k-points): 15 s on 16 vCPUs (AMD EPYC).", "Our DFT code, r²SCAN DFPT Γ-point phonons, permittivity and Born charges with their ground state (42 atoms, 20 k-points, further k-points of its own for the field's response): 2.8 min on 16 vCPUs (AMD EPYC).", "pydefect, finite-size charge corrections, 23 runs: 2 to 3 s each on 4 vCPUs, summing to 63 s.", "Its runs, timed or not, include those on the perfect crystal, and any on an element, but not those behind its hull of competing phases."]}}